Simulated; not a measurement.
{"formula": "Sr2VF6", "space_group": "P2_1/c", "property": "electric field gradients and quadrupole couplings", "method": {"name": "r²SCAN+U (U = 1 eV on V)", "program": "dft", "known_error": "In our tests on 74 crystals, none a known magnet or with a U, 83 quadrupole couplings lay typically 10% from the measured ones, but small ones can be far off, and in four salts with nearly degenerate d orbitals Fe's Mössbauer splittings were mostly 1.6 to 3 times too large."}, "notes": ["The gradients are for atoms at rest. Vzz is the tensor's principal value of largest size. A coupling is the size of eQVzz/h, for the isotope's tabulated quadrupole moment Q (Stone, IAEA, INDC(NDS)-0833, 2021). A site's number counts its element's sites in the structure's order.", "The gradients are those of the magnetic state, whose order, uneven filling of the orbitals or slight distortion can give a site a gradient or an asymmetry that the structure's symmetry forbids. Where it makes a site's atoms differ, the largest is given. An NQR line leaves out the hyperfine field of that order, which would split it.", "The remaining notes are on the crystal's structure and ground state.", "In our tests on five chlorides and bromides, the gap in r²SCAN with a U was up to 1.5 eV too narrow. We have tested no fluoride, whose gap may be several eV too narrow.", "r²SCAN+U can choose the wrong magnetic order, or give one to a crystal that really has none."], "caution": "Some of these results are doubtful; see the notes after them.", "structure": {"cell": {"a": 5.403, "b": 6.552, "c": 9.049, "beta": 122.24}, "sites": [["Sr", "4e", 0.2809, 0.1026, 0.7406], ["V", "2a", 0, 0, 0], ["F", "4e", 0.1264, 0.0501, 0.2533], ["F", "4e", 0.1995, 0.7137, 0.0645], ["F", "4e", 0.372, 0.1514, 0.0532]], "relaxed_in": "r²SCAN+U (U = 1 eV on V)", "starting_structure": "a calculated one from the Alexandria database"}, "values": {"sites": {"Sr": {"Vzz_1e21_V_per_m2": -4.71, "asymmetry": 0.28, "isotope": "87Sr", "quadrupole_coupling_size_MHz": 34.7, "highest_NQR_line_MHz": 5.75}, "V": {"Vzz_1e21_V_per_m2": -1.57, "asymmetry": 0.66, "Vzz_axis": "towards a neighbouring F", "isotope": "51V", "quadrupole_coupling_size_MHz": 1.97, "highest_NQR_line_MHz": 0.404}, "F1": {"Vzz_1e21_V_per_m2": 2.87, "asymmetry": 0.72}, "F2": {"Vzz_1e21_V_per_m2": -4.16, "asymmetry": 0.94}, "F3": {"Vzz_1e21_V_per_m2": 2.64, "asymmetry": 0.66}}}, "ground_state": {"method": "r²SCAN+U", "program": "dft", "energy_above_hull_meV_per_atom": 67, "magnetic_order": "ferromagnetic", "kind_of_order_is_decided_in_this_method": false}, "notes_on_the_results": {"notes": ["By Löwdin's projections, V's d orbitals hold 3.54 electrons, and dxy + dx²−y² − (dxz + dyz)/2 − dz² is −0.03, with z along the axis of Vzz. These counts move charge from anions to cations, so they compare only between sites with like neighbours, and to about 0.03 electron. A positive imbalance makes Vzz more positive, but uneven p orbitals, which aren't counted, often outweigh it.", "Where the asymmetry is near 1, Vzz's sign and axis say little.", "The remaining notes are on the crystal's structure and ground state.", "The magnetic order is undecided, since the lowest states are too close to rank with confidence.", "The gap depends on the order: in r²SCAN+U and on the same k-points, another state, with opposed spins and no net moment, has a gap that is 0.10 eV wider."]}, "run_times": {"this_property": ["r²SCAN+U single point with electric field gradients (18 atoms, 144 k-points, spin-polarised): 37 s on 16 vCPUs (AMD EPYC).", "r²SCAN+U single point (18 atoms, 144 k-points, spin-polarised): 33 s on 16 vCPUs (AMD EPYC).", "Together these used 19 vCPU-minutes."]}}